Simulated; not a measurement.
{"formula": "DyGaO3", "space_group": "Pnma", "property": "orbital make-up of the electronic states", "method": {"name": "r²SCAN, with Löwdin's projections of the states", "program": "our DFT code", "known_error": "In our tests on 61 crystals, our DFT code and VASP agreed within 0.05 eV on a centre and 1 point on a share nine times in ten, but another choice of orbitals often changes a share by 10 to 60% of itself, and typically moves a centre by 0.1 eV, or by 0.3 for an early metal's d and 0.7 for a metal's p."}, "notes": ["Our DFT code projects the states on free atoms' orbitals, made orthogonal by Löwdin's method, and our own script averages over energy, so counts and shares are approximate.", "A shell's centre is the mean energy of the middle 80% of its filled states, over all its element's atoms, and its marks are the means around their 10% and 90% points. Its count includes its share of the bonds, so a formally empty shell has one too.", "What a shell has below the lowest energy that is counted, as in the 2s bands of N, O and F, is left out, so its count can be short.", "Energies are from the valence-band top, and states are counted down to −12 eV, or −17 for Ga 4s. A shell may have gaps between its marks, so its centre is a mean and needn't be a level. Weight in a distant band can pull a mark far out, and the centre too.", "The shares of the highest filled and the lowest empty state are means over any states that are degenerate with them. Those within 0.3 eV can differ, since a flatter band nearby can outweigh that state.", "The d shell of Dy is wide enough to take in part of the neighbours' states, so its weight in the filled states can be too high.", "The remaining notes are on the crystal's structure and ground state.", "Dy is calculated as trivalent, with its 4f electrons held in the core, so their moment and levels are left out. Its PAW file is pslibrary's, regenerated with an added f projector that was set by agreement with VASP.", "The gap in r²SCAN is usually too narrow, but the 4f levels that are left out, above all Pr's and Tb's, can really lie inside a wide gap, and make the real one narrower still."], "caution": "Some of these results are doubtful; see the notes after them.", "structure": {"cell": {"a": 5.532, "b": 7.537, "c": 5.244}, "sites": [["Dy", "4c", 0.0678, 0.25, 0.4814], ["Ga", "4a", 0, 0, 0], ["O", "4c", 0.4657, 0.25, 0.6061], ["O", "8d", 0.1969, 0.5545, 0.6953]], "relaxed_in": "r²SCAN", "starting_structure": "a calculated one from the Materials Project"}, "values": {"filled_shells": {"Dy 5d": {"electrons_per_atom": 1.2, "centre_eV": -2.34, "lower_mark_eV": -4.8, "upper_mark_eV": -0.7}, "Ga 4s": {"electrons_per_atom": 0.5, "centre_eV": -5.55, "lower_mark_eV": -8.6, "upper_mark_eV": -2.6}, "Ga 4p": {"electrons_per_atom": 0.7, "centre_eV": -3.28, "lower_mark_eV": -5.0, "upper_mark_eV": -1.5}, "O 2p": {"electrons_per_atom": 4.9, "centre_eV": -1.71, "lower_mark_eV": -4.4, "upper_mark_eV": -0.3}}, "shares_within_0.3_eV_of_the_valence_band_top_percent": {"O 2p": 95, "Dy 5d": 2, "the rest": 3}, "shares_within_0.3_eV_of_the_conduction_band_bottom_percent": {"Ga 4s": 42, "O 2p": 13, "Dy 5d": 1, "Ga 4p": 1, "the rest": 42}, "shares_of_the_highest_filled_state_percent": {"O 2p": 98, "Dy 5d": 1, "the rest": 1}, "shares_of_the_lowest_empty_state_percent": {"Ga 4s": 42, "O 2p": 11, "the rest": 47}}, "ground_state": {"method": "r²SCAN", "program": "our DFT code", "energy_above_hull_meV_per_atom": 25, "magnetic_order_without_4f_moments": "none"}, "notes_on_the_results": {"notes": ["The rest of the states lies in shells that aren't named, such as most elements' outer s, or in no orbital, as between the atoms. At the conduction-band bottom it is so large that the named shells are a poor description. Most metals' empty p shells aren't projected on, so their neighbours' counts and shares take in part of that weight.", "The remaining notes are on the crystal's structure and ground state.", "Learned potentials relaxed some other structures of this formula and put them higher, and DFT didn't calculate them, so one may still be lower."]}, "run_times": {"this_property": ["Our DFT code, r²SCAN single point with density of states (20 atoms, 100 k-points, 880-point k-mesh for the density of states): 24 s on 16 vCPUs (AMD EPYC)."]}}